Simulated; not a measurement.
{"formula": "BaSrMg6", "space_group": "Amm2", "property": "orbital make-up of the electronic states", "method": {"name": "r²SCAN, with Löwdin's projections of the states", "program": "our DFT code", "known_error": "In our tests on 61 crystals, our DFT code and VASP agreed within 0.05 eV on a centre and 1 point on a share nine times in ten, but another choice of orbitals often changes a share by 10 to 60% of itself, and typically moves a centre by 0.1 eV, or by 0.3 for an early metal's d and 0.7 for a metal's p."}, "notes": ["Our DFT code projects the states on free atoms' orbitals, made orthogonal by Löwdin's method, and our own script averages over energy, so counts and shares are approximate.", "A shell's centre is the mean energy of the middle 80% of its filled states, over all its element's atoms, and its marks are the means around their 10% and 90% points. Its count includes its share of the bonds, so a formally empty shell has one too.", "Energies are from the Fermi level, and states are counted down to −17 eV. A shell may have gaps between its marks, so its centre is a mean and needn't be a level. Weight in a distant band can pull a mark far out, and the centre too.", "Densities of states are of both spins, and are converged to about 5%, except beside narrow peaks and in dips. Those at the Fermi level are averaged over about 0.1 eV, so beside a steep edge they take in its tail.", "The empty d shells of Ba and Sr are projected on for the shares, and not for the counts.", "The d shells of Ba and Sr are wide enough to take in part of the neighbours' states, so their weight at the Fermi level can be too high.", "These states are calculated without spin–orbit coupling, which would split Ba 5p."], "caution": "Some of these results are doubtful; see the notes after them.", "values": {"filled_shells": {"Ba 5p": {"electrons_per_atom": 6.0, "centre_eV": -13.85, "lower_mark_eV": -13.9, "upper_mark_eV": -13.8}}, "states_at_the_fermi_level_per_eV_per_atom": 0.71, "mean_states_per_eV_per_atom_in_ranges_from_the_fermi_level": {"−1.5 to 0 eV": 0.55, "−0.3 to 0 eV": 0.76, "0 to 0.3 eV": 0.73, "0 to 1.5 eV": 0.66}, "shares_at_the_fermi_level_percent": {"Ba 5d": 27, "Sr 4d": 21, "the rest": 52}, "states_at_the_fermi_level_per_eV_per_atom_of_its_element": {"Ba 5d": 1.54, "Sr 4d": 1.16}}, "structure": {"cell": {"a": 5.299, "b": 7.768, "c": 12.461}, "sites": [["Ba", "2a", 0, 0, 0], ["Sr", "2b", 0.5, 0, 0.3015], ["Mg", "2a", 0, 0, 0.498], ["Mg", "2b", 0.5, 0, 0.8], ["Mg", "4d", 0, 0.1994, 0.7284], ["Mg", "4e", 0.5, 0.1997, 0.5716]], "relaxed_in": "r²SCAN", "starting_structure": "a calculated one from the Alexandria database"}, "ground_state": {"method": "r²SCAN", "program": "our DFT code", "energy_above_hull_meV_per_atom": 110, "magnetic_order": "none"}, "notes_on_the_results": {"notes": ["Within 1.5 eV of the Fermi level the density of states, per eV and atom and averaged over about 0.1 eV, is highest (0.80) at +0.20 eV. Within 1.5 eV of the Fermi level it is lowest (0.35) at −1.25 eV.", "The rest of the states lies in shells that aren't named, such as most elements' outer s, or in no orbital, as between the atoms. At the Fermi level it is so large that the named shells are a poor description. Most metals' empty p shells aren't projected on, so their neighbours' counts and shares take in part of that weight.", "The remaining notes are on the crystal's structure and ground state.", "Learned potentials relaxed some other structures of this formula and put them higher, and DFT didn't calculate them, so one may still be lower."]}, "run_times": {"this_property": ["Our DFT code, r²SCAN single point with density of states, 2 runs (8 atoms, 252 k-points, 1,300-point k-mesh for the density of states): 40 s to 1.8 min each on 16 vCPUs (Intel Xeon).", "Of these, the runs added for the analysis of the shells (methods run: r²SCAN) used 11 vCPU-minutes.", "Of these, the runs added for the analysis of the Fermi level (methods run: r²SCAN) used 29 vCPU-minutes.", "A calculation may also rest on runs that weren't added for it."]}}